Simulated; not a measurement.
{"formula": "AgScGeS3", "space_group": "Cmcm", "property": "relaxed structure and formation energy", "method": {"name": "r²SCAN", "program": "dft", "known_error": "On compounds other than oxides and halides in our tests, it missed measured formation enthalpies by 0.06 eV per atom and volumes by 1.6% on average. Its competing phases and elements may have used any of our builds. Put on one zero, their energies agreed within 0.13 meV per atom in nine of ten, but about one magnetic run in fifty ended in another state."}, "notes": ["A learned potential took the relaxation's first steps, and DFT finished it. No distortion of lower symmetry was looked for, except any that an order of spins or orbitals brings, so the crystal may be unstable against one.", "The hull is built from a list of measured and predicted phases of these elements, in the same method. Most of those were relaxed by a learned potential and then loosely by DFT, which in a few left the potential's cell as it was.", "In our tests the cohesive energies of 22 transition metals missed by 0.4 eV per atom on average, and a compound carries its elements' errors in proportion.", "A label such as S1 counts that element's sites, in the structure's order.", "Our list of phases has no other structure of this formula, so none was compared.", "r²SCAN puts Cu's and Ag's filled d levels too high, so such a compound's gap is typically 0.6 to 1.1 eV too narrow, and can close."], "values": {"formation_energy_eV_per_atom": -0.972, "energy_above_hull_meV_per_atom": 94, "cohesive_energy_eV_per_atom": 4.25, "band_gap_eV": 1.08, "gap_is_direct": false, "least_direct_gap_eV": 1.44, "density_g_per_cm3": 4.22, "volume_Å3_per_atom": 21.09, "magnetic_order": "none", "dimensions_of_bonding": 3, "is_polar": false, "nearest_neighbours_Å": {"Ag–S": 2.41, "Ge–S": 2.44, "Sc–S": 2.56}, "neighbours": {"Ag": "2 S at 2.41 Å (153° apart) and 2 Ge at 2.90 Å [AgS₂Ge₂, with angles of 78, 100 and 153°; 2 more S at 3.53 Å]", "Sc": "6 S (4 at 2.56 and 2 at 2.60 Å) and 2 Sc at 3.67 Å [ScS₆ octahedron, angles 83 to 97°]", "Ge": "4 S (2 at 2.44 and 2 at 2.72 Å) and 2 Ag at 2.90 Å [GeS₄, all to one side, with angles of 83, 97 and 158°]", "S1": "2 Ge at 2.44 Å and 2 Sc at 2.60 Å", "S2": "1 Ag at 2.41 Å, 2 Sc at 2.56 Å and 1 Ge at 2.72 Å"}, "shortest_distances_of_other_pairs_Å": {"Ag–Ag": 3.67, "Ge–Ge": 3.67, "Sc–Ge": 3.86, "Ag–Sc": 3.89}, "lowest_mixture_of_other_formulas": [{"formula": "Sc2S3", "space_group": "Fddd", "share_of_atoms": 0.417, "formation_energy_eV_per_atom": -2.197, "structure_is_from": "the Materials Project"}, {"formula": "GeS2", "space_group": "P2_1/c", "share_of_atoms": 0.375, "formation_energy_eV_per_atom": -0.402, "structure_is_from": "the Materials Project"}, {"formula": "Ag", "share_of_atoms": 0.167}, {"formula": "Ge", "share_of_atoms": 0.042}], "energy_above_that_mixture_meV_per_atom": 94}, "structure": {"cell": {"a": 3.67, "b": 13.746, "c": 10.032}, "sites": [["Ag", "4c", 0, 0.3298, 0.25], ["Sc", "4a", 0, 0, 0], ["Ge", "4c", 0, 0.6663, 0.25], ["S", "4c", 0, 0.0488, 0.25], ["S", "8f", 0, 0.3707, 0.0165]], "relaxed_in": "r²SCAN", "before_relaxation": {"source": "a calculated one from the Open Quantum Materials Database", "space_group": "Cmcm", "cell": {"a": 3.695, "b": 13.682, "c": 10.062}, "sites": [["Ag", "4c", 0, 0.3363, 0.25], ["Sc", "4a", 0, 0, 0], ["Ge", "4c", 0, 0.6696, 0.25], ["S", "4c", 0, 0.05, 0.25], ["S", "8f", 0, 0.3699, 0.0152]]}}, "notes_on_the_results": {"notes": ["Through its 6 S, Sc shares edges with 2 Sc and 4 Ge, and corners with 2 Sc (Sc–S–Sc 150°). Through its 4 S, Ge shares edges with 4 Sc, and corners with 2 Ge (Ge–S–Ge 97°). That count leaves out Ag.", "The formation energy is relative to fcc Ag, hcp Sc (ferromagnetic in r²SCAN, unlike the real metal; the moments lower that metal by about 40 meV per Sc atom), diamond Ge and orthorhombic S₈.", "No moments survive from a start with parallel spins.", "The band gap is indirect, from Γ to the zone-boundary point k = (0, 1, 0). The least direct gap lies at a point near k = (0, 0.5, 0). Here k is in the reciprocal axes of the conventional cell."]}, "run_times": {"relaxation_and_ground_state": ["The learned potential PET-MAD, first guess at the structure, which DFT may not use (12 atoms): 16 s on 4 vCPUs (AMD EPYC).", "r²SCAN single point, 2 runs (12 atoms): 14 s (160 k-points) and 17 s (48 k-points, spin-polarised) on 4 vCPUs (AMD EPYC).", "r²SCAN relaxation (12 atoms, 48 k-points, 7 steps): 18 s on 4 vCPUs (AMD EPYC).", "r²SCAN single point with band energies, 2 runs (12 atoms, 48 k-points): 10 s (bands at 16 k-points) and 16 s (bands at 50 k-points) on 4 vCPUs (AMD EPYC).", "Together these used 6.1 vCPU-minutes."]}}